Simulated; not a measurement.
{"formula": "Zr3GaCN", "space_group": "P-3m1", "property": "electric field gradients and quadrupole couplings", "method": {"name": "r²SCAN", "program": "dft", "known_error": "In our tests on 74 crystals, 83 quadrupole couplings of various elements lay typically 10% from the measured ones, and within 25% four times in five, though small ones can be far off."}, "notes": ["The gradients are for atoms at rest. Vzz is the tensor's principal value of largest size. A coupling is the size of eQVzz/h, for the isotope's tabulated quadrupole moment Q (Stone, IAEA, INDC(NDS)-0833, 2021). A site's number counts its element's sites in the structure's order."], "structure": {"cell": {"a": 3.305, "c": 19.32}, "sites": [["Zr", "1a", 0, 0, 0], ["Zr", "1b", 0, 0, 0.5], ["Zr", "2d", "1/3", "2/3", 0.1328], ["Zr", "2d", "1/3", "2/3", 0.365], ["Ga", "2c", 0, 0, 0.247], ["C", "2d", "1/3", "2/3", 0.5735], ["N", "2d", "1/3", "2/3", 0.9327]], "relaxed_in": "r²SCAN", "starting_structure": "a calculated one from the Open Quantum Materials Database"}, "values": {"sites": {"Zr1": {"Vzz_1e21_V_per_m2": 0.55, "asymmetry": 0.0, "isotope": "91Zr", "quadrupole_coupling_size_MHz": 2.32, "highest_NQR_line_MHz": 0.697}, "Zr2": {"Vzz_1e21_V_per_m2": -0.62, "asymmetry": 0.0, "isotope": "91Zr", "quadrupole_coupling_size_MHz": 2.66, "highest_NQR_line_MHz": 0.797}, "Zr3": {"Vzz_1e21_V_per_m2": 2.16, "asymmetry": 0.0, "isotope": "91Zr", "quadrupole_coupling_size_MHz": 9.19, "highest_NQR_line_MHz": 2.76}, "Zr4": {"Vzz_1e21_V_per_m2": 4.83, "asymmetry": 0.0, "isotope": "91Zr", "quadrupole_coupling_size_MHz": 20.6, "highest_NQR_line_MHz": 6.17}, "Ga": {"Vzz_1e21_V_per_m2": -16.3, "asymmetry": 0.0, "Vzz_axis": "along c", "isotope": "69Ga", "quadrupole_coupling_size_MHz": 67.4, "highest_NQR_line_MHz": 33.7}, "C": {"Vzz_1e21_V_per_m2": 0.53, "asymmetry": 0.0}, "N": {"Vzz_1e21_V_per_m2": -0.51, "asymmetry": 0.0, "isotope": "14N", "quadrupole_coupling_size_MHz": 0.254, "highest_NQR_line_MHz": 0.191}}}, "ground_state": {"method": "r²SCAN", "program": "dft", "energy_above_hull_meV_per_atom": 74, "magnetic_order": "none"}, "notes_on_the_results": {"notes": ["By Löwdin's projections, Ga's p orbital along the axis of Vzz holds 1.06 electrons, and the two across it 0.64 each on average. These counts move charge from anions to cations, so they compare only between sites with like neighbours, and to about 0.03 electron. In our tests such counts followed large changes of a gradient, but not always those of about 10%.", "At Zr1, Zr2, Zr3, Zr4, C and N, a coarser mesh of k-points may change the gradient by up to a quarter, or by 0.04 × 10²¹ V/m² where it is small."]}, "run_times": {"this_property": ["r²SCAN single point with electric field gradients (12 atoms, 1,444 k-points): 14 s on 16 vCPUs (AMD EPYC).", "r²SCAN single point with electric field gradients (12 atoms, 450 k-points): 18 s on 4 vCPUs (AMD EPYC).", "r²SCAN single point (12 atoms, 450 k-points): 25 s on 4 vCPUs (AMD EPYC).", "Together these used 6.6 vCPU-minutes."]}}